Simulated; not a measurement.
{"formula": "MnPdAu2", "space_group": "P4/mmm", "property": "altermagnetism and spin splitting", "method": {"name": "r²SCAN", "program": "dft", "known_error": "Its classing of a given order agreed with a second analysis for all 137 antiferromagnets in our tests, so it is as sure as the calculated order and structure."}, "notes": ["In the calculated order, spins are opposed in all of the Mn–Mn pairs at 3.99 Å and in none at 4.03 Å. The real crystal's pattern can be another.", "The values leave out spin–orbit coupling.", "The remaining notes are on the crystal's structure and ground state.", "r²SCAN can give a metal moments that are too large, or that the real one lacks, and can choose the wrong order."], "values": {"is_altermagnet": false, "largest_spin_moment_within_a_sphere_μB": 4.36}, "structure": {"cell": {"a": 4.029, "c": 3.987}, "sites": [["Mn", "1a", 0, 0, 0], ["Pd", "1c", 0.5, 0.5, 0], ["Au", "2e", 0, 0.5, 0.5]], "relaxed_in": "r²SCAN", "starting_structure": "a calculated one from the Open Quantum Materials Database"}, "ground_state": {"method": "r²SCAN", "program": "dft", "energy_above_hull_meV_per_atom": 0, "magnetic_order": "antiferromagnetic"}, "notes_on_the_results": {"notes": ["It isn't an altermagnet, since a translation takes one spin's atoms to the other's, which makes the two spins' bands the same at every k-point. None of the orders that were searched is one."]}}